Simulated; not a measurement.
{"stack_from_the_bottom_up": "Mo(110) | about 3 O atoms per nm² | Ru(0001)", "subject": "The electrical resistance and the adhesion of a join that holds foreign atoms, such as an etch, a precursor or the air leaves, as at the floor of a via in a chip's wiring.", "series": ["Mo(110) | about 3 O atoms per nm² | another conductor (what changes is that conductor, and with it the match of the lattices)", "Ru(0001) | about 3 O atoms per nm² | another conductor (what changes is that conductor, and with it the match of the lattices)", "O between Mo(110) and Ru(0001) (what changes is its amount)"], "method": {"structure": "Plane-wave PAW r²SCAN in our DFT code, at 0 K, with a smooth cutoff centred on 540 eV and no spin–orbit coupling. The slab has 147 atoms and 97 Å², with vacuum beyond it and a dipole correction. Its crystals share one plane lattice, at which each bulk was relaxed along the normal. Each lead's outer planes keep that bulk's spacing, and the upper ones move as one block. The rest was relaxed with 10 k-points in the plane and 0.2 eV of Gaussian smearing, without spin.", "search": "The learned potentials PET-MAD-XS and PET-MAD proposed forms, in 1,485 relaxations and short anneals. Those varied each crystal's translation and twin, the foreign atoms' places, and the number of each lead's atoms at its face (by whole formula units), which come from or go to its bulk. 3 of 4 independent searches ended within 0.01 J/m² of PET-MAD's lowest. r²SCAN relaxed 13 forms, and the lowest that kept both leads' crystals whole is given, whose start PET-MAD had put 0.01 J/m² over its own. The faces, their orientation and the repeat were chosen, and the foreign atoms were kept at the join and from forming a gas's molecules, so their loss wasn't tried.", "resistance": "Landauer transmission at zero bias between two semi-infinite perfect crystals, from plane-wave PAW DFT in our DFT code, in r²SCAN, PBEsol and LAK (the meta-GGA of Lebeda, Aschebrock and Kümmel), all on one structure. The junction's potential comes from a slab of 307 atoms, with about 15 Å or more of each crystal, k-points that span 38 Å or more, a Gaussian smearing of 0.1 eV and no search for lower electronic states. Each crystal's potential comes from a bulk run of its own. The plane waves fade out smoothly around 540 eV in r²SCAN, 510 eV in PBEsol and 570 eV in LAK. The conductance per area, G, is averaged over the electrons' energies at 300 K, with the atoms at rest, and is summed over 50 inequivalent k-points in r²SCAN, on a fixed mesh of 12×8. With G₁ and G₂ the perfect crystals' ballistic conductances, the specific resistance is 1/G − (1/G₁ + 1/G₂)/2, a formula that takes the arriving electrons' directions to be randomised. 1 fΩ m² is 10⁻¹⁵ Ω m².", "adhesion": "The work of separation is the least that was found for a cut at the join, with the foreign atoms free to take any place on either face, so a fast crack may need more. The leads' atoms only relax after each such move, though that can rebuild a face. None comes from or goes to the bulk on parting, so the faces keep any vacancies of the join. The potentials relaxed 693 partings, and r²SCAN their best 6. Those came from two independent searches, whose works agreed within 0.01 J/m². They tried other places for the foreign atoms only in cuts that ran among them or within about a plane of the nearest, though then from any depth, and only relaxed the other cuts. Since that had left out the weakest of their cuts, two more searches tried other places there too, in 930 partings. r²SCAN relaxed 4 of those, and the lowest is given, as it needs 0.37 J/m² (8.6%) less on the relaxations' k-points. The other search of that cut ended 0.02 J/m² higher. Each half keeps the stack's plane lattice, and was shaken and relaxed by r²SCAN, with no other search for reconstructions. The energies are single points with 18 k-points and 0.15 eV of smearing, extrapolated to none, each with a search for lower electronic states, which tries other magnetic orders in r²SCAN only. PBEsol and RPBE use r²SCAN's structures, scaled evenly to their own mean volume of the two leads."}, "checks_and_errors": {"resistance": "This method missed its lab check. On sharp joins of 27 pairs of elemental metals, the main method differed from the resistances measured in cold, mostly sputtered multilayers by a factor of 1.8 on average, with 16 too high, and several off by over threefold. A magnet counted by a quarter of the sum of its two spins' resistances. Without the 4 pairs that mix most in those samples the mean factor was 1.6. Where two pairs' measurements differ by over 75%, it ordered them rightly 83% of the time. Through a layer of h-BN it was many orders of magnitude under the one measurement, whose transferred sheet may not have been in clean contact. We found no usable measurement for a conducting liner, a residue or a compound's join. As a second code, SIESTA with TBtrans repeated 88 of our smaller junctions in PBEsol, on the same structures and by the same formula. Of those, 53 had a liner or residue, and 81 were drawn at random. It gave no result on 2 more. It hadn't finished 2 more. Our DFT code's whole resistance differed from SIESTA's by a median 1.9%, and by at most 17%.", "adhesion": "Works of adhesion missed our lab check, on 12 similar pairs, nearly all with Cu. Clean cells at 0 K differed from the measurements, most of which were made hot, by 99% of their size on average (10 too high).", "our_tests_of_these_stacks": "In 12 stacks, longer leads with refined k-points moved the resistance by under 4%, but by 9% through graphene. In eight, denser k-points moved the work by under 1%. The structure is far less sure. Nearly tied forms have differed twofold in resistance. In ten such joins a repeat of 1.6 to 2 times the area, with nearly the same amount, changed the resistance by a median 11% and by up to 33%. It changed the work by a median 11% and by up to 43%, except that the weakest join's doubled. Those changes include any misses of the searches. In 12 drawn at random, a search of twice the effort from another seed ended over 0.01 J/m² lower twice and higher twice, by up to 0.09 J/m² (about 4% of a typical work). ", "limits": "A join with foreign atoms is in the lowest form that was found with the conductors' faces free to rearrange, and not as a process would leave it. Leads of one conductor are aligned or twinned, so their clean join has no ordinary grain boundary and little or no resistance, whereas two conductors' has its own. The repeat is too small for wide islands. Semilocal functionals can make an oxide or a halide conduct too well."}, "layers_in_r²SCAN": {"lower Mo": {"crystal": "bcc", "surface_cells": 14, "principal_strains_in_the_plane_percent": [-0.3, -1.3], "strain_along_the_normal_percent": 0.8}, "O": {"atoms": {"O": 3}, "atoms_per_nm2": 3.1, "range_of_their_heights_A": 0.14}, "upper Ru": {"crystal": "hcp", "surface_cells": 15, "principal_strains_in_the_plane_percent": [1.4, 0.3], "strain_along_the_normal_percent": -0.5, "least_angle_between_its_closest_rows_and_those_of_the_crystal_below_deg": 11}, "atoms_added_to_the_lower_and_the_upper_lead's_perfect_face": [-1, 0]}, "resistance": {"by_method": {"r²SCAN": {"specific_resistance_fOhm_m2": 0.978, "conductance_per_fOhm_m2": 0.5877, "perfect_crystal's_ballistic_conductance_per_fOhm_m2": {"lower Mo": 1.18, "upper Ru": 1.67}, "percent_of_channels_reflected": {"lower Mo": 50.2, "upper Ru": 64.8}, "percent_that_must_reflect_for_want_of_a_channel_at_the_same_wavevector_of_this_cell": {"lower Mo": 0.0, "upper Ru": 29.0}, "change_in_the_resistance_on_every_other_k_point_percent": -0.8}, "PBEsol": {"specific_resistance_fOhm_m2": 0.931, "conductance_per_fOhm_m2": 0.6087, "perfect_crystal's_ballistic_conductance_per_fOhm_m2": {"lower Mo": 1.22, "upper Ru": 1.66}, "percent_of_channels_reflected": {"lower Mo": 50.1, "upper Ru": 63.2}, "percent_that_must_reflect_for_want_of_a_channel_at_the_same_wavevector_of_this_cell": {"lower Mo": 0.0, "upper Ru": 26.0}, "change_in_the_resistance_on_every_other_k_point_percent": -1.0}, "LAK": {"specific_resistance_fOhm_m2": 1.04, "conductance_per_fOhm_m2": 0.5635, "perfect_crystal's_ballistic_conductance_per_fOhm_m2": {"lower Mo": 1.14, "upper Ru": 1.68}, "percent_of_channels_reflected": {"lower Mo": 50.5, "upper Ru": 66.4}, "percent_that_must_reflect_for_want_of_a_channel_at_the_same_wavevector_of_this_cell": {"lower Mo": 0.0, "upper Ru": 32.0}, "change_in_the_resistance_on_every_other_k_point_percent": -0.6}}, "range_across_methods_as_percent_of_their_mean": 10.9, "what_it_adds_to_a_via_of_10_by_10_nm_in_r²SCAN_ohm": 9.78}, "adhesion": {"the weakest cut": {"work_of_separation_J_m2": {"r²SCAN": 3.9, "PBEsol": 4.17, "RPBE": 3.15}, "O_atoms_on_each_half": {"lower": 3, "upper": 0}, "outer_layers_of_each_relaxed_half_ending_at_its_face": {"lower": "14 Mo / 13 Mo / 3 O", "upper": "15 Ru / 15 Ru / 15 Ru"}, "work_functions_of_the_parted_faces_in_r²SCAN_eV": {"lower half": 4.66, "upper half": 4.92}}}, "other_low_forms": [{"r²SCAN_energy_over_the_given_form_J_m2": 0.051, "r²SCAN_specific_resistance_fOhm_m2": 0.949}, {"r²SCAN_energy_over_the_given_form_J_m2": 0.052, "r²SCAN_specific_resistance_fOhm_m2": 0.936}], "with_copper_for_comparison": {"Cu(111) | about 3 O atoms per nm² | Cu(111)": {"specific_resistance_fOhm_m2": {"r²SCAN": 0.345, "PBEsol": 0.337, "LAK": 0.352}, "work_of_separation_J_m2": {"r²SCAN": 2.54, "PBEsol": 2.65, "RPBE": 1.66}}}, "bonds_and_charges_in_r²SCAN": {"O": {"its_atoms": {"O": {"atoms": 3, "mean_bader_charge_e": -1.18}}, "their_neighbours": {"O-O": {"shortest_A": 2.39}, "O-Mo": {"shortest_A": 1.97, "within_2.53_A": {"for_each_atom": 4.3, "mean_A": 2.09}}, "O-Ru": {"shortest_A": 3.29}}, "the_leads'_atoms_that_it_touches_beyond_that_range": {"Mo": {"atoms": 10, "mean_bader_charge_e": 0.45}}}, "the leads' deeper relaxed planes": {"lower Mo": {"Mo": {"atoms": 23, "mean_bader_charge_e": 0.03}}, "upper Ru": {"Ru": {"atoms": 30, "mean_bader_charge_e": 0.0}}}, "net_bader_charge_e_per_nm2": {"O": -3.7}}, "notes": ["From the bottom up, the repeat's layers of atoms around the O are 14 Mo / 14 Mo / 3 O / 13 Mo / 15 Ru, with 2.2, 1.5, 0.9 and 2.3 Å between their mean heights. The plane there that the fewest bonds between the leads' atoms cross has 77% as many as in the lower crystal, counting a bond as fading from 2.77 to 3.1 Å."], "structure": {"about": "The relaxed slab. Its first 28 atoms and its next 30 are perfect crystal, which the lower and the upper lead continue.", "cell_A": [[8.1495, 0.0, 0.0], [1.434, 11.8579, 0.0], [0.0, 0.0, 33.0]], "atoms_A": [["Mo", 6.026, 1.694, 8.745], ["Mo", 6.915, 4.235, 8.745], ["Mo", 7.805, 6.776, 8.745], ["Mo", 8.694, 9.317, 8.745], ["Mo", 0.0, 0.0, 8.745], ["Mo", 0.889, 2.541, 8.745], ["Mo", 1.779, 5.082, 8.745], ["Mo", 2.668, 7.623, 8.745], ["Mo", 3.558, 10.164, 8.745], ["Mo", 3.013, 0.847, 8.745], ["Mo", 3.902, 3.388, 8.745], ["Mo", 4.792, 5.929, 8.745], ["Mo", 5.681, 8.47, 8.745], ["Mo", 6.571, 11.011, 8.745], ["Mo", 7.532, 2.117, 6.5], ["Mo", 8.422, 4.658, 6.5], ["Mo", 1.162, 7.199, 6.5], ["Mo", 2.051, 9.74, 6.5], ["Mo", 1.506, 0.423, 6.5], ["Mo", 2.396, 2.964, 6.5], ["Mo", 3.285, 5.505, 6.5], ["Mo", 4.175, 8.046, 6.5], ["Mo", 5.064, 10.587, 6.5], ["Mo", 4.519, 1.27, 6.5], ["Mo", 5.409, 3.811, 6.5], ["Mo", 6.298, 6.352, 6.5], ["Mo", 7.188, 8.893, 6.5], ["Mo", 8.077, 11.434, 6.5], ["Ru", 3.029, 4.309, 24.185], ["Ru", 5.746, 4.309, 24.185], ["Ru", 8.462, 4.309, 24.185], ["Ru", 1.656, 1.937, 24.185], ["Ru", 4.372, 1.937, 24.185], ["Ru", 7.089, 1.937, 24.185], ["Ru", 1.716, 11.424, 24.185], ["Ru", 4.433, 11.424, 24.185], ["Ru", 7.149, 11.424, 24.185], ["Ru", 8.493, 9.052, 24.185], ["Ru", 3.06, 9.052, 24.185], ["Ru", 5.776, 9.052, 24.185], ["Ru", 7.119, 6.68, 24.185], ["Ru", 1.686, 6.68, 24.185], ["Ru", 4.403, 6.68, 24.185], ["Ru", 4.39, 5.102, 26.306], ["Ru", 7.107, 5.102, 26.306], ["Ru", 1.674, 5.102, 26.306], ["Ru", 3.017, 2.731, 26.306], ["Ru", 5.733, 2.731, 26.306], ["Ru", 8.45, 2.731, 26.306], ["Ru", 1.643, 0.359, 26.306], ["Ru", 4.36, 0.359, 26.306], ["Ru", 7.076, 0.359, 26.306], ["Ru", 1.704, 9.846, 26.306], ["Ru", 4.42, 9.846, 26.306], ["Ru", 7.137, 9.846, 26.306], ["Ru", 8.48, 7.474, 26.306], ["Ru", 3.047, 7.474, 26.306], ["Ru", 5.764, 7.474, 26.306], ["Mo", 2.197, 2.832, 15.518], ["Mo", 3.267, 5.417, 15.515], ["Mo", 4.38, 7.888, 15.532], ["Mo", 5.331, 10.579, 15.637], ["Mo", 4.496, 1.441, 15.579], ["Mo", 5.434, 3.844, 15.516], ["Mo", 6.417, 6.284, 15.519], ["Mo", 7.267, 8.705, 15.544], ["Mo", 7.871, 11.383, 15.689], ["Mo", 7.406, 2.056, 15.58], ["Mo", 8.41, 4.615, 15.523], ["Mo", 1.317, 7.156, 15.539], ["Mo", 2.58, 9.635, 15.769], ["Mo", 2.975, 0.795, 13.362], ["Mo", 3.851, 3.37, 13.253], ["Mo", 4.81, 5.912, 13.235], ["Mo", 5.764, 8.446, 13.25], ["Mo", 6.567, 11.027, 13.225], ["Mo", 5.966, 1.694, 13.251], ["Mo", 6.891, 4.224, 13.231], ["Mo", 7.854, 6.744, 13.241], ["Mo", 8.762, 9.301, 13.29], ["Mo", 8.074, 0.133, 13.187], ["Mo", 0.801, 2.662, 13.12], ["Mo", 1.789, 5.081, 13.241], ["Mo", 2.727, 7.593, 13.266], ["Mo", 3.695, 10.019, 13.134], ["Mo", 4.498, 1.277, 11.016], ["Mo", 5.396, 3.809, 10.994], ["Mo", 6.309, 6.347, 10.996], ["Mo", 7.208, 8.883, 11.004], ["Mo", 8.078, 11.433, 11.001], ["Mo", 7.506, 2.14, 10.949], ["Mo", 8.416, 4.687, 10.957], ["Mo", 1.18, 7.208, 11.001], ["Mo", 2.069, 9.741, 11.008], ["Mo", 1.503, 0.426, 11.01], ["Mo", 2.388, 2.951, 10.995], ["Mo", 3.285, 5.5, 10.992], ["Mo", 4.194, 8.009, 10.961], ["Mo", 5.078, 10.583, 10.99], ["Ru", 4.419, 5.161, 17.778], ["Ru", 7.072, 5.072, 17.803], ["Ru", 1.684, 5.146, 17.724], ["Ru", 3.09, 2.717, 17.804], ["Ru", 5.775, 2.694, 17.821], ["Ru", 0.362, 2.758, 17.796], ["Ru", 1.672, 0.374, 17.855], ["Ru", 4.391, 0.31, 17.849], ["Ru", 7.131, 0.406, 17.885], ["Ru", 1.589, 9.872, 17.907], ["Ru", 4.408, 9.859, 17.879], ["Ru", 7.087, 9.841, 17.887], ["Ru", 8.376, 7.494, 17.814], ["Ru", 3.004, 7.5, 17.753], ["Ru", 5.733, 7.544, 17.828], ["Ru", 3.036, 4.321, 19.898], ["Ru", 5.747, 4.289, 19.944], ["Ru", 8.478, 4.325, 19.932], ["Ru", 1.69, 1.936, 19.912], ["Ru", 4.401, 1.925, 19.971], ["Ru", 7.118, 1.966, 19.967], ["Ru", 1.742, 11.447, 19.959], ["Ru", 4.423, 11.434, 19.955], ["Ru", 7.166, 11.441, 19.999], ["Ru", 8.461, 9.021, 19.992], ["Ru", 3.02, 9.025, 19.954], ["Ru", 5.755, 9.054, 19.986], ["Ru", 7.104, 6.654, 19.958], ["Ru", 1.667, 6.674, 19.916], ["Ru", 4.377, 6.688, 19.919], ["Ru", 4.385, 5.105, 22.052], ["Ru", 7.102, 5.092, 22.065], ["Ru", 1.678, 5.102, 22.048], ["Ru", 3.022, 2.737, 22.059], ["Ru", 5.737, 2.732, 22.074], ["Ru", 8.47, 2.739, 22.054], ["Ru", 1.649, 0.366, 22.086], ["Ru", 4.359, 0.358, 22.076], ["Ru", 7.09, 0.37, 22.074], ["Ru", 1.695, 9.842, 22.076], ["Ru", 4.405, 9.839, 22.066], ["Ru", 7.128, 9.846, 22.073], ["Ru", 8.474, 7.457, 22.074], ["Ru", 3.035, 7.459, 22.059], ["Ru", 5.752, 7.466, 22.063], ["O", 9.42, 10.681, 14.679], ["O", 1.017, 1.351, 14.664], ["O", 3.64, 11.144, 14.8]]}, "run_times": ["r²SCAN relaxation of a bulk crystal, in our DFT code, 2 runs (1 to 2 atoms): 4 to 13 s each on 8 vCPUs (AMD EPYC).", "r²SCAN relaxation of the bulk crystals on their common plane lattice, in our DFT code (2 atoms): 76 s on 8 vCPUs (AMD EPYC).", "search for the stack's forms with the learned potentials PET-MAD-XS and PET-MAD, 4 runs (147 atoms): 2,911 to 5,591 s each on 16 vCPUs (AMD EPYC, Intel Xeon).", "r²SCAN relaxation of the stack, in our DFT code, 13 runs (146 to 149 atoms): 498 to 2,890 s each on 32 vCPUs (AMD EPYC, AMD EPYC 9755, Intel Xeon).", "r²SCAN single point of a strained bulk crystal, in our DFT code (1 atoms): 60 s on 8 vCPUs (AMD EPYC).", "r²SCAN single point, in our DFT code, in which at least one calculation stopped for want of memory, 3 runs: 983 to 3,512 s each on 32 vCPUs (AMD EPYC, Intel Xeon).", "r²SCAN single point, in our DFT code, 4 runs (72 to 147 atoms): 54 to 117 s each on one H100.", "search for the weakest cut with the learned potentials PET-MAD-XS and PET-MAD, 4 runs (147 atoms): 363 to 414 s each on 16 vCPUs (AMD EPYC).", "r²SCAN relaxation of one of the parted halves, in our DFT code, 20 runs (56 to 91 atoms): 103 to 982 s each on 16 vCPUs (AMD EPYC, AMD EPYC 9755, Intel Xeon, Intel Xeon 6975P-C).", "r²SCAN single point, in our DFT code, in which at least one calculation stopped for want of memory: 721 s on 16 vCPUs (Intel Xeon).", "PBEsol relaxation of a bulk crystal, in our DFT code (1 atoms): 7 s on 8 vCPUs (AMD EPYC).", "PBEsol relaxation of a bulk crystal, in our DFT code (2 atoms): 8 s on 16 vCPUs (AMD EPYC).", "PBEsol single point, in our DFT code, 2 runs (72 to 75 atoms): 490 to 822 s each on 16 vCPUs (AMD EPYC).", "RPBE relaxation of a bulk crystal, in our DFT code (1 atoms): 6 s on 8 vCPUs (AMD EPYC).", "RPBE relaxation of a bulk crystal, in our DFT code (2 atoms): 6 s on 16 vCPUs (AMD EPYC).", "RPBE single point, in our DFT code, in which at least one calculation stopped for want of memory: 1,315 s on 16 vCPUs (Intel Xeon).", "RPBE single point, in our DFT code, 2 runs (72 to 147 atoms): 31 to 61 s each on one H100.", "r²SCAN single point, in our DFT code (75 atoms): 3,938 s on 16 vCPUs (Intel Xeon).", "RPBE single point, in our DFT code (75 atoms): 714 s on 16 vCPUs (AMD EPYC).", "PBEsol single point, in our DFT code (147 atoms): 1,763 s on 32 vCPUs (Intel Xeon).", "RPBE single point, in our DFT code, in which at least one calculation stopped for want of memory: 596 s on 32 vCPUs (AMD EPYC).", "r²SCAN transmission in our DFT code, 3 runs (307 atoms): 237 to 258 s each on one H100.", "PBEsol transmission in our DFT code (307 atoms): 228 s on one H100.", "LAK transmission in our DFT code (307 atoms): 270 s on one H100."]}